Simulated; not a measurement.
{"formula": "RbH2PO4", "space_group": "I-42d", "property": "relaxed structure and ground state", "method": {"name": "AM05", "program": "VASP 6.6.1", "in_general": "The crystal is relaxed with density functional theory in VASP, a plane-wave PAW code, using AM05, a GGA functional, with spin. DFT starts from a learned potential's guess (PET-MAD or PET-OMat) where that lies near the starting structure, and from the starting structure too where the guess goes far. A few collinear magnetic orders are tried wherever a moment survives, and the relaxation keeps the starting symmetry unless such an order lowers it. All this is at 0 K, for perfectly ordered crystals, without zero-point energy, spin–orbit coupling, a Hubbard U or long-range dispersion forces. VASP gives the energies, forces and stresses, and our own optimiser moves the atoms and the cell, with the stress corrected for the finite cutoff.", "caveats": ["In the real crystal, the H of each of the shortest hydrogen bonds lies in one of two places at random. Here it lies midway between them."]}, "values": {"volume_Å3_per_atom": 13.53, "density_g_per_cm3": 2.8, "band_gap_eV": 5.6, "least_direct_gap_eV": 5.63, "magnetic_order": "none"}, "structure": {"cell": {"a": 7.692, "c": 7.318}, "sites": [["Rb", "4a", 0, 0, 0], ["H", "8d", 0.3691, 0.25, 0.125], ["P", "4b", 0, 0, 0.5], ["O", "16e", 0.0934, 0.6365, 0.8715]], "relaxed_in": "AM05", "starting_structure": "a calculated one from the Materials Project", "before_relaxation": {"space_group": "I-42d", "cell": {"a": 7.63, "c": 7.481}, "sites": [["Rb", "4a", 0, 0, 0], ["H", "8d", 0.3651, 0.25, 0.125], ["P", "4b", 0, 0, 0.5], ["O", "16e", 0.0918, 0.6406, 0.8681]]}}, "notes_on_the_results": {"notes": ["Relaxed RbH₂PO₄: space group I-42d, 16 atoms in the primitive cell, 13.53 Å³ per atom, 2.80 g/cm³", "Neighbours: Rb has 8 O (4 at 3.04 and 4 at 3.05 Å). H has 2 O at 1.21 Å (176° apart). P has 4 O at 1.55 Å. O has 1 H at 1.21 Å, 1 P at 1.55 Å and 2 Rb at 3.04 and 3.05 Å.", "Elemental O couldn't be calculated in AM05, so there is no formation energy.", "Magnetism: no moments survive from a start with parallel spins.", "Band gap (AM05): 5.60 eV, indirect, from a point near k = (0.32, 0.32, 0) to Γ. The least direct gap is 5.63 eV, at Γ. Here k is in the reciprocal axes of the conventional cell."]}, "run_times": {"this_calculation": ["The learned potential PET-MAD, first guess at the structure, which DFT may not use (16 atoms): 11 s on 4 vCPUs (AMD EPYC).", "VASP, AM05 single point, 2 runs (16 atoms): 30 s (5×5×5 k-mesh) and 31 s (3×3×3 k-mesh, spin-polarised, light settings) on 32 vCPUs.", "The learned potential PET-OMat, finite-difference Hessian to precondition DFT's relaxation (16 atoms): 13 s on 4 vCPUs (Intel Xeon).", "VASP, AM05 relaxation (16 atoms, 3×3×3 k-mesh, 4 steps): 46 s on 32 vCPUs (Intel Xeon).", "VASP, AM05 single point with band energies (16 atoms, 45 k-points, bands at 47 k-points): 47 s on 32 vCPUs (AMD EPYC).", "Together these used 84 vCPU-minutes."]}}